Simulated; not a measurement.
{"material": "amorphous SiO₂/largely crystalline HfO₂ with an oxide layer of 50% In and 50% Th", "family": "dipole layers between amorphous silica and largely crystalline hafnia", "design": {"dopant": "Th", "codopant": "In", "share": 50}, "added_cations_1e14_per_cm2": {"In": 3.63, "Th": 3.63}, "method": "Learned potentials made this structure. NEP89 quenched the two films, and PET-MAD relaxed them, and then, with every mass set to 25 u, melted the middle of the stack at 5000 K, held it at 3200 K for 4.5 ps, cooled it to 1400 K in 9 ps and then to 100 K, and relaxed it. r²SCAN at 500 eV (PAW, Γ point, dipole correction) then relaxed it for up to 12 steps, towards 0.12 eV/Å. Atoms tagged 0 stayed where the potentials put them, and those tagged 2 moved as one body. The undoped stacks' and crystalline oxides' values were calculated beforehand in the DFT code, with the same PAW files. A threshold shift is the vacuum step of a blank, which is the same stack with a layer of HfO₂, less this stack's.", "check_against_measurements": "This method missed its check: for six elements, differences between mean shifts were 0.32 V off, where 0.25 was allowed and predicting no change gives 0.44. That supports a large change's direction, and not its size. The other quantities are unchecked. No measured shift was compared for In. No measured shift was compared for Th.", "limits": "There is no silicon channel, gate metal or fixed charge, and the layer was put at the interface by hand. The potentials have no explicit long-range electrostatics. PET-MAD's energies favour large dipoles more than r²SCAN's do, so it probably exaggerates differences between layers. The slab's free faces can set its gap. The melt's height is fixed by an assumed volume for each oxide, which the added thickness mostly repeats.", "note": "This is one small glass. Its step scatters from glass to glass by 0.6 to 1.2 V, depending on the layer, so only the mean of many is a prediction. A state's shares are as the DFT code divides it among the atoms, and another division would give other shares.", "zero_of_the_shifts": "The blank only adds HfO₂ to HfO₂, which should shift nothing, yet its vacuum step lies 0.26 ± 0.05 V from that of the stack with no layer, for an unknown cause. So the zero of these shifts is unsure by about that much, and those from the blank were mostly more negative than the measured ones. This layer's mean shift is negative from the blank and positive from the stack with no layer, so the calculation doesn't show which way it moves a threshold.", "threshold_shift_of_all_cells_V": {"mean": -0.2, "standard_error": 0.065, "cells": 126, "mean_from_the_stack_with_no_layer": 0.063}, "r2SCAN": {"vacuum_step_hafnia_less_silica_eV": -2.136, "slab_gap_eV": 3.45, "highest_filled_state_shares": {"Si": 0.02, "O": 0.9, "Hf": 0.01, "In": 0.02, "Th": 0.06}, "lowest_empty_state_shares": {"Si": 0.01, "O": 0.55, "Hf": 0.09, "In": 0.31, "Th": 0.04}, "threshold_shift_V": 0.888, "largest_force_left_eV_per_angstrom": 0.109, "dopants": {"In": {"effective_coordination_number": 4.82, "oxygen_bond_angstrom": 2.106, "share_of_its_oxygens_on_Si": 0.17, "share_of_its_oxygens_on_Hf": 0.78}, "Th": {"effective_coordination_number": 5.53, "oxygen_bond_angstrom": 2.329, "share_of_its_oxygens_on_Si": 0.29, "share_of_its_oxygens_on_Hf": 0.75}}, "Si_O_Si_bridges": 43, "oxygens_on_one_Si": 10, "O_O_bonds": 0}, "structure_from_the_learned_potentials": {"cell_angstrom": [10.5, 10.5, 29.0], "elements": "Si O O O O O O Si O Si O O Si O Si Si O O O O O O O Si O Si Si Si O Si O O Si O Si O O O Si Si O O O O O O Si Si O O O O O O Si Si O O O O O Si Si O O O O Si O Si O Si Hf O O Hf O O Hf Hf Hf O O Hf O O Hf O O O O O O Hf Hf O O Hf O O O O O O O O Hf O O Hf O O Hf Hf O O Hf O O O O O O Hf O Hf O O O Hf O O O Hf Hf Hf Hf O O O O O Hf Hf In In O O O Th Th O In O O O Th O O O O O In Th O O", "tags": "1110101010101110100110010101011000111110100101100001110011010011010000012111122211122211212122121112111211122212212212112221211112122121212122221111111111111111111111", "positions_angstrom": [[6.987, 4.136, 11.822], [2.428, 10.055, 11.294], [8.141, 8.149, 11.589], [4.388, 4.452, 5.96], [1.331, 7.403, 11.728], [7.135, 4.186, 5.892], [1.973, 2.38, 11.958], [8.097, 5.47, 6.268], [6.037, 2.844, 11.746], [2.338, 1.19, 5.704], [6.502, 1.33, 9.71], [5.652, 2.505, 7.337], [5.311, 8.329, 9.422], [7.355, 6.682, 9.591], [8.404, 3.168, 14.535], [0.326, 8.301, 8.329], [6.756, 9.075, 9.631], [5.387, 7.601, 7.937], [7.51, 8.94, 6.87], [7.036, 0.602, 12.53], [1.656, 5.746, 13.689], [2.685, 3.723, 7.672], [7.8, 0.941, 7.461], [0.859, 3.127, 11.01], [9.202, 10.196, 5.315], [6.14, 1.307, 11.315], [0.176, 9.542, 5.646], [1.787, 5.826, 12.067], [9.549, 5.746, 5.567], [3.622, 0.184, 10.327], [7.954, 3.909, 13.145], [5.148, 8.707, 5.675], [6.307, 1.23, 8.109], [0.181, 9.492, 7.261], [1.343, 8.861, 10.982], [3.31, 5.6, 11.56], [9.421, 8.278, 9.188], [4.936, 7.399, 10.706], [7.36, 5.203, 9.018], [5.132, 10.328, 5.932], [6.03, 5.407, 12.007], [1.743, 5.409, 5.732], [5.978, 4.854, 8.173], [0.855, 4.747, 11.289], [0.517, 6.892, 7.539], [3.288, 1.485, 9.402], [4.723, 6.356, 11.937], [0.481, 6.482, 5.965], [0.49, 7.967, 5.179], [2.345, 2.781, 5.246], [3.814, 0.568, 5.386], [5.03, 1.138, 14.219], [1.479, 8.582, 9.398], [10.051, 2.323, 11.555], [2.765, 4.144, 6.102], [6.256, 7.944, 6.607], [7.678, 4.264, 10.321], [4.477, 6.867, 13.458], [8.501, 5.274, 7.843], [4.711, 0.591, 11.42], [6.557, 0.323, 5.269], [7.849, 10.387, 6.2], [6.572, 0.708, 14.122], [4.118, 9.431, 9.448], [1.267, 0.123, 5.074], [1.086, 2.812, 9.421], [5.297, 0.058, 7.557], [2.272, 2.344, 8.417], [1.971, 1.234, 7.287], [5.749, 4.013, 6.783], [7.004, 6.656, 5.988], [8.021, 8.095, 10.019], [9.947, 2.261, 23.49], [4.689, 0.763, 19.692], [7.193, 4.047, 20.245], [0.44, 5.775, 19.791], [9.587, 5.733, 18.078], [3.549, 4.01, 23.917], [2.106, 7.508, 22.395], [4.697, 5.758, 23.483], [0.505, 2.307, 19.763], [9.824, 0.645, 19.763], [4.087, 8.928, 18.885], [9.945, 5.76, 23.499], [5.947, 5.759, 21.898], [5.989, 0.508, 23.865], [0.584, 2.365, 16.28], [1.819, 3.985, 20.256], [8.797, 7.511, 23.926], [6.811, 9.155, 18.005], [8.8, 0.517, 23.925], [1.792, 0.463, 20.26], [8.798, 4.009, 23.921], [4.696, 9.255, 23.489], [0.119, 8.994, 16.328], [0.696, 9.253, 21.914], [4.166, 6.225, 18.875], [8.375, 4.097, 18.454], [1.436, 7.422, 16.252], [0.74, 4.012, 23.864], [7.058, 5.74, 18.228], [4.122, 7.624, 16.438], [9.669, 7.439, 19.971], [3.224, 9.257, 22.101], [10.138, 0.494, 16.502], [1.725, 5.751, 18.251], [2.793, 7.527, 18.051], [8.476, 2.261, 22.102], [0.74, 0.51, 23.864], [7.362, 7.51, 22.392], [9.786, 4.022, 19.974], [3.548, 7.508, 23.916], [9.948, 9.259, 23.501], [5.772, 5.655, 19.78], [8.475, 9.262, 22.114], [3.221, 5.758, 22.1], [0.405, 9.277, 19.82], [0.703, 2.259, 21.908], [9.514, 9.163, 18.266], [6.82, 7.549, 20.147], [0.695, 5.763, 21.912], [3.227, 2.257, 22.107], [5.99, 4.015, 23.864], [5.921, 2.283, 19.845], [3.549, 0.506, 23.92], [5.777, 9.405, 19.789], [1.539, 9.319, 18.037], [1.821, 2.172, 18.107], [7.06, 2.47, 18.179], [7.363, 0.511, 22.397], [1.756, 7.591, 20.15], [8.474, 5.761, 22.111], [5.988, 7.505, 23.86], [8.354, 7.426, 18.365], [7.36, 4.011, 22.392], [3.836, 2.226, 15.334], [4.696, 2.258, 23.496], [6.794, 9.902, 15.077], [5.95, 2.265, 21.913], [9.071, 7.686, 16.403], [0.739, 7.51, 23.873], [5.95, 9.254, 21.907], [2.111, 4.008, 22.391], [2.112, 0.507, 22.393], [3.056, 4.135, 18.489], [3.032, 0.368, 18.487], [7.456, 1.889, 14.867], [8.533, 4.11, 15.88], [9.948, 2.542, 14.461], [3.488, 5.656, 15.056], [0.627, 1.004, 12.977], [0.058, 9.613, 11.611], [5.281, 9.31, 16.34], [7.143, 0.469, 20.194], [3.966, 3.815, 14.168], [4.692, 3.825, 19.745], [8.384, 0.61, 17.938], [9.42, 6.419, 13.757], [4.177, 0.551, 16.751], [0.027, 9.417, 14.36], [1.956, 1.519, 15.043], [1.32, 4.172, 16.03], [9.59, 8.204, 12.922], [10.279, 5.764, 15.518], [9.755, 2.613, 17.935], [4.01, 3.733, 16.73]]}, "structure_after_r2SCAN": {"cell_angstrom": [10.5, 10.5, 29.0], "elements": "Si O O O O O O Si O Si O O Si O Si Si O O O O O O O Si O Si Si Si O Si O O Si O Si O O O Si Si O O O O O O Si Si O O O O O O Si Si O O O O O Si Si O O O O Si O Si O Si Hf O O Hf O O Hf Hf Hf O O Hf O O Hf O O O O O O Hf Hf O O Hf O O O O O O O O Hf O O Hf O O Hf Hf O O Hf O O O O O O Hf O Hf O O O Hf O O O Hf Hf Hf Hf O O O O O Hf Hf In In O O O Th Th O In O O O Th O O O O O In Th O O", "tags": "1110101010101110100110010101011000111110100101100001110011010011010000012111122211122211212122121112111211122212212212112221211112122121212122221111111111111111111111", "positions_angstrom": [[6.93, 4.183, 11.707], [2.43, 10.146, 11.266], [8.037, 8.279, 11.537], [4.388, 4.452, 5.96], [1.377, 7.516, 11.69], [7.135, 4.186, 5.892], [1.948, 2.523, 11.84], [8.097, 5.47, 6.268], [5.974, 2.893, 11.686], [2.338, 1.19, 5.704], [6.529, 1.366, 9.688], [5.652, 2.505, 7.337], [5.305, 8.423, 9.35], [7.358, 6.706, 9.578], [8.422, 3.421, 14.411], [0.326, 8.301, 8.329], [6.765, 9.139, 9.523], [5.387, 7.601, 7.937], [7.51, 8.94, 6.87], [7.194, 0.731, 12.413], [1.786, 5.785, 13.561], [2.685, 3.723, 7.672], [7.8, 0.941, 7.461], [0.827, 3.268, 10.9], [9.202, 10.196, 5.315], [6.166, 1.364, 11.267], [0.176, 9.542, 5.646], [1.826, 5.925, 11.944], [9.549, 5.746, 5.567], [3.647, 0.242, 10.314], [7.877, 4.032, 13.029], [5.148, 8.707, 5.675], [6.307, 1.23, 8.109], [0.181, 9.492, 7.261], [1.363, 8.947, 10.902], [3.332, 5.705, 11.399], [9.434, 8.269, 9.197], [4.959, 7.53, 10.643], [7.356, 5.228, 8.992], [5.132, 10.328, 5.932], [6.007, 5.469, 11.838], [1.743, 5.409, 5.732], [5.978, 4.854, 8.173], [0.867, 4.892, 11.134], [0.517, 6.892, 7.539], [3.311, 1.556, 9.422], [4.737, 6.449, 11.8], [0.481, 6.482, 5.965], [0.49, 7.967, 5.179], [2.345, 2.781, 5.246], [3.814, 0.568, 5.386], [5.224, 1.242, 14.08], [1.524, 8.611, 9.341], [10.007, 2.498, 11.465], [2.765, 4.144, 6.102], [6.256, 7.944, 6.607], [7.682, 4.258, 10.258], [4.547, 6.996, 13.308], [8.501, 5.274, 7.843], [4.775, 0.576, 11.405], [6.557, 0.323, 5.269], [7.849, 10.387, 6.2], [6.766, 0.85, 13.994], [4.098, 9.506, 9.402], [1.267, 0.123, 5.074], [1.036, 2.822, 9.346], [5.297, 0.058, 7.557], [2.272, 2.344, 8.417], [1.971, 1.234, 7.287], [5.749, 4.013, 6.783], [7.004, 6.656, 5.988], [7.994, 8.141, 9.961], [9.814, 2.51, 23.076], [4.604, 0.992, 19.348], [7.078, 4.295, 19.821], [0.318, 6.006, 19.391], [9.508, 5.967, 17.706], [3.417, 4.259, 23.503], [1.974, 7.757, 21.981], [4.565, 6.007, 23.069], [0.367, 2.542, 19.373], [9.719, 0.884, 19.3], [3.997, 9.118, 18.597], [9.813, 6.009, 23.084], [5.814, 6.008, 21.484], [5.856, 0.757, 23.45], [0.698, 2.514, 16.005], [1.7, 4.234, 19.858], [8.665, 7.76, 23.511], [6.743, 9.356, 17.63], [8.668, 0.766, 23.511], [1.676, 0.687, 19.887], [8.666, 4.258, 23.506], [4.563, 9.504, 23.074], [0.086, 9.186, 15.995], [0.564, 9.502, 21.499], [4.075, 6.376, 18.405], [8.276, 4.329, 17.974], [1.403, 7.649, 15.92], [0.608, 4.261, 23.449], [6.961, 5.991, 17.801], [4.08, 7.842, 16.118], [9.562, 7.703, 19.554], [3.092, 9.506, 21.687], [10.137, 0.712, 16.082], [1.615, 5.985, 17.866], [2.716, 7.751, 17.706], [8.344, 2.51, 21.687], [0.608, 0.759, 23.449], [7.23, 7.759, 21.977], [9.669, 4.241, 19.55], [3.416, 7.757, 23.502], [9.815, 9.508, 23.086], [5.69, 5.885, 19.361], [8.343, 9.511, 21.7], [3.088, 6.008, 21.686], [0.275, 9.534, 19.415], [0.571, 2.508, 21.494], [9.415, 9.413, 17.826], [6.718, 7.771, 19.766], [0.562, 6.012, 21.497], [3.095, 2.506, 21.692], [5.857, 4.264, 23.449], [5.83, 2.526, 19.424], [3.417, 0.755, 23.505], [5.719, 9.646, 19.402], [1.467, 9.562, 17.676], [1.796, 2.357, 17.813], [6.987, 2.682, 17.759], [7.231, 0.76, 21.983], [1.65, 7.825, 19.756], [8.342, 6.01, 21.696], [5.856, 7.754, 23.445], [8.275, 7.66, 17.932], [7.228, 4.26, 21.977], [3.908, 2.346, 15.049], [4.563, 2.507, 23.082], [6.999, 10.08, 14.984], [5.817, 2.514, 21.499], [9.079, 7.84, 16.0], [0.607, 7.76, 23.459], [5.817, 9.503, 21.492], [1.979, 4.257, 21.976], [1.98, 0.756, 21.978], [2.954, 4.342, 18.103], [2.973, 0.557, 18.168], [7.666, 2.004, 14.773], [8.36, 4.416, 15.703], [10.017, 3.006, 14.333], [3.658, 5.721, 14.881], [0.582, 1.115, 12.789], [0.035, 9.698, 11.419], [5.26, 9.477, 15.962], [7.054, 0.72, 19.779], [4.131, 3.915, 13.89], [4.587, 4.056, 19.383], [8.285, 0.843, 17.398], [9.611, 6.411, 13.477], [4.188, 0.698, 16.467], [-0.001, 9.574, 14.052], [2.017, 1.632, 14.749], [1.526, 4.304, 15.833], [9.59, 8.246, 12.734], [10.42, 5.882, 15.305], [9.706, 2.846, 17.491], [4.114, 3.783, 16.478]]}, "run_times": ["melt and quench of 2 cells with the learned potential PET-MAD, 64 runs (166 atoms): 2,127 to 7,478 s each on 4 vCPUs (AMD EPYC, Intel Xeon).", "r²SCAN relaxation, 128 runs (166 atoms): 109 to 1,569 s each on 16 vCPUs (AMD EPYC, Intel Xeon).", "HSE06 single point, 4 runs (166 atoms): 486 to 1,029 s each on 16 vCPUs (AMD EPYC, Intel Xeon)."]}